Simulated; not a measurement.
{"formula": "C5H7N3S", "space_group": "P2_1/c", "property": "relaxed structure and formation energy", "method": {"name": "r²SCAN+rVV10", "program": "dft", "known_error": "On molecular and organic crystals with hydrogen in our tests, none with a Hubbard U, it put 14 formation energies 0.1 eV per atom below their measured enthalpies, and made volumes 5% too small, on average. Its competing phases and elements may have used any of our builds. Put on one zero, their energies agreed within 0.13 meV per atom in nine of ten, but about one magnetic run in fifty ended in another state."}, "notes": ["The hull is built from a list of measured and predicted phases of these elements, in the same method. Most of those were relaxed by a learned potential and then loosely by DFT, which in a few left the potential's cell as it was.", "The formation energy leaves out zero-point energy, which matters with so much hydrogen, and in our tests those of compounds rich in N–H bonds lay 0.06 to 0.19 eV per atom below their measured enthalpies.", "The cohesive energy is relative to free atoms, and not to free molecules.", "An organic compound can lie far above the hull and still keep, since its bonds change only over high barriers.", "The groups are judged by their atoms' distances, and leave out bonds to metals.", "A label such as C1 counts that element's sites, in the structure's order.", "The formation energy is relative to graphite, H₂ molecules, N₂ molecules and orthorhombic S₈.", "Our list of phases has no other structure of this formula, so none was compared.", "In a crystal of molecules, the gap in r²SCAN+rVV10 was typically 35 to 45% narrower than by G₀W₀ in our tests."], "structure": {"cell": {"a": 6.804, "b": 12.567, "c": 9.223, "beta": 128.21}, "sites": [["C", "4e", 0.0747, 0.2296, 0.2815], ["C", "4e", 0.25, 0.132, 0.9862], ["C", "4e", 0.3347, 0.5193, 0.1808], ["C", "4e", 0.3437, 0.6347, 0.138], ["C", "4e", 0.4069, 0.529, 0.6864], ["H", "4e", 0.1025, 0.5149, 0.4047], ["H", "4e", 0.1572, 0.6699, 0.0506], ["H", "4e", 0.2331, 0.0263, 0.5522], ["H", "4e", 0.2318, 0.5127, 0.2355], ["H", "4e", 0.318, 0.5362, 0.7525], ["H", "4e", 0.4206, 0.6089, 0.6469], ["H", "4e", 0.4291, 0.6443, 0.0704], ["N", "4e", 0.0553, 0.141, 0.2342], ["N", "4e", 0.0762, 0.1704, 0.8171], ["N", "4e", 0.2417, 0.0298, 0.0149], ["S", "4e", 0.4827, 0.2166, 0.155]], "relaxed_in": "r²SCAN+rVV10", "before_relaxation": {"source": "a measured one from the Crystallography Open Database", "space_group": "P2_1/c", "cell": {"a": 7.093, "b": 12.689, "c": 9.232, "beta": 128.62}, "sites": [["C", "4e", 0.0676, 0.2335, 0.2802], ["C", "4e", 0.243, 0.1289, 0.9833], ["C", "4e", 0.3461, 0.5215, 0.1839], ["C", "4e", 0.3533, 0.6333, 0.1439], ["C", "4e", 0.4066, 0.5297, 0.6889], ["H", "4e", 0.1246, 0.5077, 0.4223], ["H", "4e", 0.1864, 0.661, 0.0596], ["H", "4e", 0.2462, 0.0179, 0.5655], ["H", "4e", 0.267, 0.516, 0.2418], ["H", "4e", 0.3374, 0.5342, 0.7544], ["H", "4e", 0.4245, 0.6023, 0.66], ["H", "4e", 0.4236, 0.6387, 0.0794], ["N", "4e", 0.049, 0.1469, 0.234], ["N", "4e", 0.0695, 0.1658, 0.8151], ["N", "4e", 0.2395, 0.0286, 0.0152], ["S", "4e", 0.4719, 0.2131, 0.1489]]}}, "values": {"formation_energy_eV_per_atom": -0.038, "energy_above_hull_meV_per_atom": 197, "cohesive_energy_eV_per_atom": 4.56, "band_gap_eV": 4.05, "gap_is_direct": true, "least_direct_gap_eV": 4.05, "density_g_per_cm3": 1.51, "volume_Å3_per_atom": 9.68, "magnetic_order": "none", "covalent_groups_of_non_metals_per_formula_unit": {"C5H7N3S": 1}, "dimensions_of_bonding": 0, "is_polar": false, "nearest_neighbours_Å": {"H–N": 1.03, "C–H": 1.09, "C–N": 1.17, "C–S": 1.74}, "neighbours": {"C1": "2 N at 1.17 and 1.30 Å (174° apart)", "C2": "2 N at 1.32 and 1.33 Å (118° apart) and 1 S at 1.74 Å", "C3": "2 H at 1.09 Å (108° apart) and 2 C at 1.51 Å (C–C–C 112°)", "C4": "2 H at 1.09 Å (109° apart), 1 C at 1.51 Å and 1 S at 1.82 Å (C–C–S 112°)", "C5": "2 H at 1.09 and 1.10 Å (107° apart), 1 N at 1.45 Å and 1 C at 1.51 Å (N–C–C 114°)", "H1": "1 N at 1.03 Å, facing 1 N at 1.90 Å (N–H···N 156°)", "H2, H3, H4, H5, H6 and H7": "1 C at 1.09 to 1.10 Å", "N1": "1 C at 1.17 Å", "N2": "2 C at 1.30 and 1.33 Å (121° apart)", "N3": "1 H at 1.03 Å and 2 C at 1.32 and 1.45 Å (C–N–C 128°)", "S": "2 C at 1.74 and 1.82 Å (104° apart)"}, "lowest_mixture_of_other_formulas": [{"formula": "(NH4)2S", "space_group": "Fm-3m", "share_of_atoms": 0.401, "formation_energy_eV_per_atom": -0.377, "structure_is_from": "OQMD"}, {"formula": "C3H6N6", "space_group": "P2_1/c", "share_of_atoms": 0.26, "formation_energy_eV_per_atom": -0.23}, {"formula": "C", "share_of_atoms": 0.26}, {"formula": "(NH4)2S5", "space_group": "P2_1/c", "share_of_atoms": 0.078, "formation_energy_eV_per_atom": -0.3, "structure_is_from": "the Materials Project"}], "energy_above_that_mixture_meV_per_atom": 197}, "measured": ["Measured at 153 K: a = 7.093 Å, b = 12.689 Å, c = 9.232 Å and β = 128.62° (Peng and Wu, Acta Crystallographica E, 2009; COD 2221375). The relaxed volume is 4.5% smaller. In the measured cell, the relaxed fractional coordinates put every atom but H within 0.09 Å of its measured place, and every H within 0.23 Å. A measured place of H is often rough, above all where it was found with X-rays, which hardly see H and put it too near the atom that it is bonded to.", "Measured: volume 10.14 Å³/atom (153 K, diffraction)."], "notes_on_the_results": {"notes": ["DFT reaches this structure both by itself and after a learned potential has taken the relaxation's first steps. No distortion of lower symmetry was looked for, except any that an order of spins or orbitals brings, so the crystal may be unstable against one.", "The strongest bonds, judged by their lengths, form separate C₅H₇N₃S groups, and the shortest contact between those is H–N at 1.90 Å. Between atoms other than H it is N–N at 2.87 Å.", "The relaxed crystal is itself among the listed phases, and the Materials Project or the COD lists a sample in its space group.", "No moments survive from a start with parallel spins.", "The band gap is direct, at a point near k = (0.04, 0, −0.22). Here k is in the reciprocal axes of the conventional cell."]}, "run_times": {"relaxation_and_ground_state": ["The learned potential PET-MAD, first guess at the structure, which DFT may not use (64 atoms): 39 s on 4 vCPUs (AMD EPYC).", "r²SCAN+rVV10 single point, 2 runs (64 atoms, spin-polarised): 9 s (20 k-points) and 27 s (16 k-points) on 16 vCPUs.", "r²SCAN+rVV10 relaxation, 5 runs (64 atoms): from 14 s (16 k-points, 2 steps) to 57 s (12 k-points, 12 steps) on 16 vCPUs (Intel Xeon), summing to 2.9 min.", "r²SCAN+rVV10 single point with band energies, 4 runs (64 atoms, 16 k-points): from 7 s (bands at 10 k-points) to 73 s (bands at 58 k-points) on 16 vCPUs, summing to 97 s.", "Together these used 85 vCPU-minutes."]}}